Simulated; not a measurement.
{"formula": "WO3", "space_group": "P-1", "property": "elastic stiffness", "method": {"name": "r²SCAN, from the stresses under strains of about 1% with the atoms relaxed, at 0 K", "program": "dft", "known_error": "In our tests of r²SCAN on semiconductors and insulators without moments, the bulk modulus was typically 6% from the measured one (167 crystals), and the shear modulus 4%, mostly too high (57)."}, "notes": ["The constants are the independent ones, in Voigt's notation, with x along a and y in the plane of a and b.", "The first three moduli are a polycrystal's, as Hill's means of Reuss's and Voigt's bounds, and they give the sound speeds and the Debye temperature. The hydrostatic bulk modulus is a single crystal's, in the limit of zero pressure. The minimum conductivity is Cahill's estimate of what vibrations alone would carry in the same solid fully disordered, at high temperature, and isn't the crystal's.", "An elastically stable crystal can still have unstable vibrations.", "The values leave out spin–orbit coupling.", "The remaining notes are on the crystal's structure and ground state.", "The gap in r²SCAN is typically 20 to 30% too narrow, by our tests."], "caution": "Some of these results are doubtful; see the notes after them.", "structure": {"cell": {"a": 7.361, "b": 7.525, "c": 7.734, "alpha": 89.02, "beta": 89.31, "gamma": 89.33}, "sites": [["W", "2i", 0.2429, 0.022, 0.284], ["W", "2i", 0.2488, 0.5244, 0.2167], ["W", "2i", 0.2514, 0.5292, 0.7192], ["W", "2i", 0.257, 0.0267, 0.7815], ["O", "2i", -0.0001, 0.9667, 0.2828], ["O", "2i", 0.0019, 0.4663, 0.7805], ["O", "2i", 0.2178, 0.5351, 0.4947], ["O", "2i", 0.2154, 0.0342, 1.0052], ["O", "2i", 0.2169, 0.2586, 0.276], ["O", "2i", 0.214, 0.7588, 0.7693], ["O", "2i", 0.2855, 0.7589, 0.2246], ["O", "2i", 0.2835, 0.2585, 0.731], ["O", "2i", 0.2823, 0.488, 0.9947], ["O", "2i", 0.2843, 0.9871, 0.5054], ["O", "2i", 0.4979, 0.4655, 0.282], ["O", "2i", 0.4996, 0.0331, 0.2153]], "relaxed_in": "r²SCAN", "starting_structure": "a measured one from the Crystallography Open Database"}, "values": {"bulk_modulus_GPa": 42.2, "shear_modulus_GPa": 43.2, "young_modulus_GPa": 96.6, "poisson_ratio": 0.12, "elastically_stable": true, "elastic_constants_GPa": {"C11": 135, "C12": 30.8, "C13": 18.2, "C22": 76.5, "C23": 30.5, "C33": 94.1, "C44": 53.3, "C55": 53.9, "C66": 58.2, "C14": 23.5, "C15": 11.6, "C16": 9.3, "C24": 15.4, "C25": 22.2, "C26": 18.1, "C34": 9.9, "C35": 15.2, "C36": 28.4, "C45": 4.1, "C46": 3.9, "C56": -7.8}, "density_g_per_cm3": 7.19, "hydrostatic_bulk_modulus_GPa": 32.7, "bulk_modulus_bounds_GPa": [32.7, 51.6], "shear_modulus_bounds_GPa": [38.3, 48.1], "universal_anisotropy_index": 1.9, "bulk_over_shear_modulus": 0.98, "young_moduli_along_x_y_z_GPa": [116, 52.8, 70.3], "linear_compressibilities_along_x_y_z_per_TPa": [5.75, 13.7, 11.1], "longitudinal_sound_speed_km_per_s": 3.72, "transverse_sound_speed_km_per_s": 2.45, "mean_sound_speed_km_per_s": 2.68, "debye_temperature_K": 337, "minimum_lattice_thermal_conductivity_W_per_m_K": 0.85}, "measured": ["Measured on WO3 (phase not stated): Debye temperature 380 K (1 to 55 K, calorimetric, heat capacity).", "Measured on WO3 (P21/c): bulk modulus 27 GPa.", "Measured: density 7.16 g/cm³ (triclinic)."], "ground_state": {"method": "r²SCAN", "program": "dft", "energy_above_hull_meV_per_atom": 0, "magnetic_order": "none"}, "notes_on_the_results": {"notes": ["The crystal is so anisotropic that its polycrystal's bulk modulus, and what follows from that, is only a rough guide."]}, "run_times": {"this_property": ["r²SCAN relaxation in a fixed cell for the elastic constants, 13 runs (32 atoms, 48 k-points): from 27 s (6 steps) to 44 s (7 steps) on 16 vCPUs (AMD EPYC), summing to 7.3 min."]}}